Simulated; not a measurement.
{"formula": "Sr2Ag3Ga2", "space_group": "Cmcm", "property": "relaxed structure and formation energy", "method": {"name": "r²SCAN", "program": "dft", "known_error": "On alloys and other crystals with few anions or none in our tests, it missed measured formation enthalpies by 0.05 eV per atom and volumes by 1.5% on average. Its competing phases and elements may have used any of our builds. Put on one zero, their energies agreed within 0.13 meV per atom in nine of ten, but about one magnetic run in fifty ended in another state."}, "notes": ["A learned potential took the relaxation's first steps, and DFT finished it. No distortion of lower symmetry was looked for, except any that an order of spins or orbitals brings, so the crystal may be unstable against one.", "The hull is built from a list of measured and predicted phases of these elements, in the same method. Most of those were relaxed by a learned potential and then loosely by DFT, which in a few left the potential's cell as it was.", "In our tests the cohesive energies of 22 transition metals missed by 0.4 eV per atom on average, and a compound carries its elements' errors in proportion.", "The states at the Fermi level are averaged over about 0.1 eV.", "A label such as Sr1 counts that element's sites, in the structure's order.", "The formation energy is relative to fcc Sr (ferromagnetic in r²SCAN, unlike the real metal; the moments lower that metal by about 8 meV per Sr atom), fcc Ag and α-Ga.", "Our list of phases has no other structure of this formula, so none was compared."], "structure": {"cell": {"a": 4.535, "b": 20.033, "c": 7.439}, "sites": [["Sr", "4c", 0, 0.0583, 0.25], ["Sr", "4c", 0, 0.8399, 0.25], ["Ag", "4c", 0, 0.2226, 0.25], ["Ag", "8f", 0, 0.4362, 0.0646], ["Ga", "8f", 0, 0.3106, 0.5688]], "relaxed_in": "r²SCAN", "before_relaxation": {"source": "a calculated one from the Alexandria database", "space_group": "Cmcm", "cell": {"a": 4.579, "b": 20.277, "c": 7.481}, "sites": [["Sr", "4c", 0, 0.0562, 0.25], ["Sr", "4c", 0, 0.8402, 0.25], ["Ag", "4c", 0, 0.2221, 0.25], ["Ag", "8f", 0, 0.4357, 0.0625], ["Ga", "8f", 0, 0.3092, 0.5644]]}}, "values": {"formation_energy_eV_per_atom": -0.315, "energy_above_hull_meV_per_atom": 77, "cohesive_energy_eV_per_atom": 2.87, "band_gap_eV": 0.0, "states_at_fermi_level_per_eV_per_atom": 0.41, "unenhanced_sommerfeld_coefficient_mJ_per_K2_per_mol_of_atoms": 0.96, "density_g_per_cm3": 6.27, "volume_Å3_per_atom": 24.14, "magnetic_order": "none", "dimensions_of_bonding": 3, "is_polar": false, "nearest_neighbours_Å": {"Ga–Ga": 2.7, "Ag–Ga": 2.71, "Sr–Ag": 3.26}, "neighbours": {"Sr1": "9 Ag (4 at 3.26, 1 at 3.29 and 4 at 3.61 Å) and 4 Ga at 3.72 Å", "Sr2": "6 Ag (2 at 3.27 and 4 at 3.28 Å) and 6 Ga (2 at 3.30 and 4 at 3.33 Å)", "Ag1": "6 Ga (4 at 2.72 and 2 at 2.95 Å) and 3 Sr (2 at 3.27 and 1 at 3.29 Å)", "Ag2": "1 Ga at 2.71 Å, 2 Ag at 2.73 and 2.76 Å and 6 Sr (2 at 3.26, 2 at 3.28 and 2 at 3.61 Å)", "Ga": "1 Ga at 2.70 Å, 4 Ag (1 at 2.71, 2 at 2.72 and 1 at 2.95 Å) and 5 Sr (1 at 3.30, 2 at 3.33 and 2 at 3.72 Å) [2 more Ga at 3.48 Å]"}, "lowest_mixture_of_other_formulas": [{"formula": "SrGa2", "space_group": "P6/mmm", "share_of_atoms": 0.429, "formation_energy_eV_per_atom": -0.602, "structure_is_from": "the Materials Project"}, {"formula": "SrAg5", "space_group": "P6/mmm", "share_of_atoms": 0.286, "formation_energy_eV_per_atom": -0.181, "structure_is_from": "the Materials Project"}, {"formula": "SrAg2", "space_group": "Imma", "share_of_atoms": 0.286, "formation_energy_eV_per_atom": -0.287, "structure_is_from": "the Materials Project"}], "energy_above_that_mixture_meV_per_atom": 77}, "notes_on_the_results": {"notes": ["No lower state came from starting with parallel spins."]}, "run_times": {"relaxation_and_ground_state": ["The learned potential PET-MAD, first guess at the structure, which DFT may not use (14 atoms): 12 s on 4 vCPUs (AMD EPYC).", "r²SCAN single point, 2 runs (14 atoms): 17 s (36 k-points, spin-polarised) and 17 s (135 k-points, light settings) on 4 vCPUs (AMD EPYC).", "r²SCAN single point, 3 runs (14 atoms): from 8 s (288 k-points) to 12 s (135 k-points, spin-polarised, light settings) on 16 vCPUs, summing to 30 s.", "r²SCAN relaxation (14 atoms, 135 k-points, 5 steps): 17 s on 16 vCPUs (AMD EPYC).", "r²SCAN single point with band energies (14 atoms, 162 k-points, bands at 152 k-points): 21 s on 16 vCPUs (AMD EPYC).", "Together these used 21 vCPU-minutes."]}}